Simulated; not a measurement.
{"formula": "La8PdAu2", "space_group": "C2/m", "property": "relaxed structure and formation energy", "method": {"name": "r²SCAN", "program": "our DFT code", "known_error": "On alloys and other crystals with few anions or none in our tests, it missed measured formation enthalpies by 0.05 eV per atom and volumes by 1.5% on average. Its competing phases and elements may have used any of our builds. Put on one zero, their energies agreed within 0.13 meV per atom in nine of ten, but about one magnetic run in fifty ended in another state."}, "notes": ["A learned potential took the relaxation's first steps, and DFT finished it. No distortion of lower symmetry was looked for, except any that an order of spins or orbitals brings, so the crystal may be unstable against one.", "The values with spin–orbit coupling rest on a further run, with no atom moved. All the others leave it out. In our tests on six compounds, our DFT code and VASP differed by 0.01 eV per atom on average in the coupling's effect on the formation energy.", "The hull is built from a list of measured and predicted phases of these elements, in the same method. Most of those were relaxed by a learned potential and then loosely by DFT, which in a few left the potential's cell as it was.", "In our tests the cohesive energies of 22 transition metals missed by 0.4 eV per atom on average, and a compound carries its elements' errors in proportion.", "The states at the Fermi level are averaged over about 0.1 eV.", "A label such as La1 counts that element's sites, in the structure's order.", "The formation energy is relative to double hcp La, fcc Pd (ferromagnetic in r²SCAN, unlike the real metal; the moments lower that metal by about 10 meV per Pd atom) and fcc Au.", "Our list of phases has no other structure of this formula, so none was compared."], "values": {"formation_energy_eV_per_atom": -0.479, "energy_above_hull_meV_per_atom": 27, "cohesive_energy_eV_per_atom": 4.33, "band_gap_eV": 0.0, "states_at_fermi_level_per_eV_per_atom": 0.85, "unenhanced_sommerfeld_coefficient_mJ_per_K2_per_mol_of_atoms": 2.0, "density_g_per_cm3": 7.88, "volume_Å3_per_atom": 30.88, "magnetic_order": "none", "formation_energy_with_spin_orbit_eV_per_atom": -0.493, "band_gap_with_spin_orbit_eV": 0.0, "states_at_fermi_level_with_spin_orbit_per_eV_per_atom": 0.85, "dimensions_of_bonding": 3, "is_polar": false, "nearest_neighbours_Å": {"La–Au": 3.0, "La–Pd": 3.1}, "neighbours": {"La1": "1 Pd at 3.19 Å, 2 Au at 3.35 Å and 10 La at 3.52 to 4.01 Å", "La2": "3 Au (1 at 3.00 and 2 at 3.23 Å), 1 Pd at 3.26 Å and 9 La at 3.46 to 4.09 Å", "La3": "3 Au (1 at 3.07 and 2 at 3.79 Å) and 7 La at 3.46 to 3.81 Å", "La4": "1 Au at 3.01 Å, 2 Pd at 3.10 Å and 9 La at 3.28 to 4.10 Å", "Pd": "8 La (4 at 3.10, 2 at 3.19 and 2 at 3.26 Å) [cube]", "Au": "9 La (7 at 3.00 to 3.35 and 2 at 3.79 Å)"}, "lowest_mixture_of_other_formulas": [{"formula": "La2Au", "space_group": "Pnma", "share_of_atoms": 0.545, "formation_energy_eV_per_atom": -0.632, "structure_is_from": "the Materials Project"}, {"formula": "La7Pd3", "space_group": "P6_3mc", "share_of_atoms": 0.303, "formation_energy_eV_per_atom": -0.534, "structure_is_from": "the Materials Project"}, {"formula": "La", "share_of_atoms": 0.151}], "energy_above_that_mixture_meV_per_atom": 27}, "structure": {"cell": {"a": 19.3, "b": 5.26, "c": 7.068, "beta": 108.79}, "sites": [["La", "4i", 0.0894, 0, 0.4671], ["La", "4i", 0.1702, 0, 0.0103], ["La", "4i", 0.2981, 0, 0.6544], ["La", "4i", 0.4783, 0, 0.206], ["Pd", "2a", 0, 0, 0], ["Au", "4i", 0.3294, 0, 0.2558]], "relaxed_in": "r²SCAN", "before_relaxation": {"source": "a calculated one from the Alexandria database", "space_group": "C2/m", "cell": {"a": 19.199, "b": 5.294, "c": 7.064, "beta": 108.86}, "sites": [["La", "4i", 0.0897, 0, 0.4682], ["La", "4i", 0.169, 0, 0.0095], ["La", "4i", 0.2984, 0, 0.6595], ["La", "4i", 0.48, 0, 0.2108], ["Pd", "2a", 0, 0, 0], ["Au", "4i", 0.3296, 0, 0.259]]}}, "notes_on_the_results": {"notes": ["No lower state came from starting with parallel or opposed spins."]}, "run_times": {"relaxation_and_ground_state": ["The learned potential PET-MAD, first guess at the structure, which DFT may not use (11 atoms): 9 s on 4 vCPUs (AMD EPYC).", "Our DFT code, r²SCAN single point, 2 runs (11 atoms): 19 s (120 k-points, light settings) and 42 s (36 k-points, spin-polarised) on 4 vCPUs (AMD EPYC).", "Our DFT code, r²SCAN single point, 19 runs (11 atoms): from 10 s to 52 s (both of those: 120 k-points, spin-polarised, light settings) on 16 vCPUs, summing to 6.9 min.", "Our DFT code, r²SCAN relaxation (11 atoms, 144 k-points, 8 steps): 29 s on 16 vCPUs (AMD EPYC).", "Our DFT code, r²SCAN single point with band energies (11 atoms, 144 k-points, bands at 180 k-points): 36 s on 16 vCPUs (AMD EPYC).", "Our DFT code, r²SCAN single point with density of states (11 atoms, 72 k-points, 576-point k-mesh for the density of states): 20 s on 16 vCPUs (AMD EPYC).", "Our DFT code, r²SCAN+SOC single point with density of states (11 atoms, 72 k-points, 576-point k-mesh for the density of states): 1.8 min on 16 vCPUs (AMD EPYC).", "Together these used 2.8 vCPU-hours."]}}